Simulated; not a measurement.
{"formula": "ZnO", "space_group": "F-43m", "property": "point defect", "of": {"defect": "Li on Zn's site"}, "method": {"name": "HSE06 supercell at one k-point, with the atoms held where r²SCAN left them after a search in PBEsol, and corrected for its size", "program": "VASP 6.6.1, with our DFT code for the band gap and the permittivities, and pydefect 0.10.1 for the correction", "known_error": "Only two deep acceptors' levels were checked, which were 0.06 and 0.13 eV deeper than measured; it binds localised holes less deeply than our study in r²SCAN, by up to 2 eV in the widest gaps."}, "notes": ["Charges from +1 to −1 were calculated, in a supercell of 54 atoms whose images lie 9.7 Å apart. There, at one mean-value k-point, away from Γ, VASP relaxed seven defect structures with PBEsol, and then, with r²SCAN, the best at each charge that the defect held. A relaxation stops, often at its first step in the second functional, once it is predicted to gain under 4 meV more in the first or 8 meV in the second, and that gain is counted. One that runs out of steps may have up to 50 meV left. The size correction (after Kumagai and Oba) uses a static permittivity of 9.3.", "Only the nearest neighbours are listed, so longer bonds may be left out.", "The remaining notes are on the crystal's structure and ground state.", "A real form can lie above another if it is made at high pressure or temperature. DFT can also misrank two forms, as r²SCAN puts rutile above anatase, and hcp Co above bcc.", "The gap of an oxide of Zn, Cd, In or tetravalent Sn in r²SCAN is often half the real one."], "caution": "Some of these results are doubtful; see the notes after them.", "structure": {"cell": {"a": 4.553}, "sites": [["Zn", "4a", 0, 0, 0], ["O", "4c", 0.25, 0.25, 0.25]], "relaxed_in": "r²SCAN", "starting_structure": "a calculated one from the Materials Project"}, "values": {"host_band_gap_eV": 2.4, "stable_charges": [0, -1], "further_charges_may_be_stable": true, "transition_levels": [{"charges": "0/-1", "above_valence_band_eV": 0.03, "below_conduction_band_eV": 2.38}]}, "measured": ["Measured on ZnO (P63mc): defect level above the valence band 280 meV (single crystal, for Li, acceptor, Li on Zn site, DLTS).", "Measured on ZnO (P63mc): defect level above the valence band 300 meV (for Li, acceptor, Li on Zn site, approximate).", "Measured on ZnO (P63mc): defect level above the valence band 280 meV (for Li, acceptor, Zn site).", "Measured on ZnO (P63mc): defect level above the valence band 800 meV (for Li, deep acceptor, Zn site).", "Measured on ZnO (P63mc): defect level above the valence band 0.85 eV (for Li, acceptor, deeper of two states, EPR).", "Measured on ZnO (P63mc): defect level above the valence band 0.15 eV (for Li, acceptor, shallow state, EPR)."], "ground_state": {"method": "r²SCAN", "program": "our DFT code", "energy_above_hull_meV_per_atom": 9, "magnetic_order": "none"}, "notes_on_the_results": {"notes": ["VASP then ran HSE06 on three of the defect's structures and on the perfect cell, with the atoms held. Those are the states that were stable in r²SCAN or might become so, and the hybrid hasn't tested any other charge. The valence-band top is the perfect cell's highest level, moved by r²SCAN's step from its k-point to the true top, and the gap of 2.4 eV is HSE06's by our DFT code.", "As the Fermi level rises through the gap, the defect's charge goes from 0 to −1. (0/−1) lies 0.03 eV above the valence-band top and 2.38 eV below the conduction-band bottom. No positive state was found to be stable in the gap (but no starting structure put a second hole into the first one's distortion).", "Counting from the valence-band top, the study from r²SCAN's energies, in the same gap, has (0/−1) at 0.13 eV. That study's energy at a charge of 0 isn't plain r²SCAN's, whose self-interaction tends to spread a carrier. The trapped hole's energy is taken from its orbital, as calculated in the same structure without that carrier.", "At a charge of −1, it has 4 O at 1.94 to 1.97 Å, where Zn had 4 O at 1.97 Å. At a charge of 0, with one unpaired electron and 67% of the atoms' spin on one O, it has 4 O at 1.86 to 2.23 Å, where Zn had 4 O at 1.97 Å, and lies 0.3 Å off the site.", "At a charge of +1, HSE06 leaves a force of 1.1 eV/Å, net of any in the perfect cell, on an atom of a localised state that misses being stable by 0.09 eV, so that state might gain up to some tenths of an eV by relaxing.", "HSE06 often makes so wide a gap too narrow, by a few tenths of an eV or, in the widest, by over 2 eV, so levels may lie further from one edge or both than is given, and one just inside the true gap may be missed.", "The remaining notes are on the crystal's structure and ground state.", "The crystal lies 9 meV per atom above another structure of this formula, a measured one (COD 2300450) in space group P6_3mc."]}, "run_times": {"this_property": ["Our DFT code, r²SCAN single point (2 atoms, 7×7×7 k-mesh): 4 s on 4 vCPUs (AMD EPYC).", "Our DFT code, HSE06 single point (2 atoms, 9×9×9 k-mesh): 6 s on 16 vCPUs (AMD EPYC).", "Our DFT code, r²SCAN single point with band energies (2 atoms, 9×9×9 k-mesh, bands at 4 k-points): 6 s on 4 vCPUs (Intel Xeon).", "Our DFT code, r²SCAN DFPT Γ-point phonons, permittivity and Born charges with their ground state (2 atoms, 10×10×10 k-mesh, further k-points of its own for the field's response): 13 s on 4 vCPUs (AMD EPYC).", "pydefect, finite-size charge corrections, 11 runs: 2 to 3 s each on 4 vCPUs (AMD EPYC), summing to 23 s.", "Its runs, timed or not, include those on the perfect crystal, and the semilocal search for the defect's structures."]}}